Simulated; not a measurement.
{"formula": "Hf3Co2NiGa3", "space_group": "P-62m", "property": "relaxed structure and formation energy", "method": {"name": "r²SCAN", "program": "dft", "known_error": "On magnetic metals in our tests, it missed measured formation enthalpies by 0.08 eV per atom and volumes by 2% on average. Its competing phases and elements may have used any of our builds. Put on one zero, their energies agreed within 0.13 meV per atom in nine of ten, but about one magnetic run in fifty ended in another state."}, "notes": ["A learned potential took the relaxation's first steps, and DFT finished it. No distortion of lower symmetry was looked for, except any that an order of spins or orbitals brings, so the crystal may be unstable against one.", "The values with spin–orbit coupling rest on a further run, with no atom moved and the spins started along c. All the others leave it out.", "The hull is built from a list of measured and predicted phases of these elements, in the same method. Most of those were relaxed by a learned potential and then loosely by DFT, which in a few left the potential's cell as it was.", "In our tests the cohesive energies of 22 transition metals missed by 0.4 eV per atom on average, and a compound carries its elements' errors in proportion.", "The states at the Fermi level are averaged over about 0.1 eV.", "Our list of phases has no other structure of this formula, so none was compared.", "r²SCAN puts the magnetic metals Cr, Fe and Co too low in energy beside many of their compounds, so one that has been made can seem unstable, most of all where that element is among its competing phases. In our tests, the formation energies of CoSb, Co₂P, Zr₂Co, HfCo₂, FeGe, FeSi and Cr₃Si lay about 0.1 to 0.2 eV per atom above measured ones, but those of Pt's alloys with Cr or Fe (CrPt₃, FePt, FePt₃ and Fe₃Pt) lay about as far below.", "r²SCAN can give a metal moments that are too large, or that the real one lacks, and can choose the wrong order."], "structure": {"cell": {"a": 6.939, "c": 3.248}, "sites": [["Hf", "3f", 0.4014, 0, 0], ["Co", "2d", "1/3", "2/3", 0.5], ["Ni", "1a", 0, 0, 0], ["Ga", "3g", 0.736, 0, 0.5]], "relaxed_in": "r²SCAN", "before_relaxation": {"source": "a calculated one from the Open Quantum Materials Database", "space_group": "P-62m", "cell": {"a": 6.91, "c": 3.315}, "sites": [["Hf", "3f", 0.4041, 0, 0], ["Co", "2d", "1/3", "2/3", 0.5], ["Ni", "1a", 0, 0, 0], ["Ga", "3g", 0.7362, 0, 0.5]]}}, "values": {"formation_energy_eV_per_atom": -0.585, "energy_above_hull_meV_per_atom": 0, "cohesive_energy_eV_per_atom": 5.22, "band_gap_eV": 0.0, "states_at_fermi_level_per_eV_per_atom": 0.52, "unenhanced_sommerfeld_coefficient_mJ_per_K2_per_mol_of_atoms": 1.21, "density_g_per_cm3": 11.29, "volume_Å3_per_atom": 15.05, "magnetic_order": "antiferromagnetic", "kind_of_order_is_decided_in_this_method": true, "net_moment_μB_per_formula_unit": 0.0, "formation_energy_with_spin_orbit_eV_per_atom": -0.588, "band_gap_with_spin_orbit_eV": 0.0, "states_at_fermi_level_with_spin_orbit_per_eV_per_atom": 0.49, "dimensions_of_bonding": 3, "is_polar": false, "nearest_neighbours_Å": {"Ni–Ga": 2.45, "Co–Ga": 2.59, "Hf–Co": 2.67}, "neighbours": {"Hf": "4 Co at 2.67 Å, 1 Ni at 2.79 Å, 6 Ga (2 at 2.83 and 4 at 2.94 Å) and 2 Hf at 3.25 Å", "Co": "3 Ga at 2.59 Å and 6 Hf at 2.67 Å", "Ni": "6 Ga at 2.45 Å and 3 Hf at 2.79 Å", "Ga": "2 Ni at 2.45 Å, 2 Co at 2.59 Å and 6 Hf (2 at 2.83 and 4 at 2.94 Å)"}, "shortest_distances_of_other_pairs_Å": {"Ga–Ga": 3.17, "Co–Co": 3.25, "Ni–Ni": 3.25}, "lowest_mixture_of_other_formulas": [{"formula": "HfCoGa", "space_group": "P-62m", "share_of_atoms": 0.667, "formation_energy_eV_per_atom": -0.513, "structure_is_from": "the Materials Project"}, {"formula": "HfNiGa", "space_group": "P-62m", "share_of_atoms": 0.333, "formation_energy_eV_per_atom": -0.672, "structure_is_from": "the Materials Project"}], "energy_above_that_mixture_meV_per_atom": -19}, "notes_on_the_results": {"notes": ["The formation energy is relative to hcp Hf, ferromagnetic fcc Co (lower in r²SCAN than its usual form), ferromagnetic fcc Ni and α-Ga.", "The relaxed crystal is itself among the listed phases, one from OQMD."]}, "run_times": {"relaxation_and_ground_state": ["The learned potential PET-OMat, first guess at the structure, which DFT may not use (9 atoms): 10 s on 4 vCPUs (AMD EPYC).", "r²SCAN single point, 5 runs (9 atoms): from 17 s (112 k-points, spin-polarised) to 61 s (735 k-points, spin-polarised) on 4 vCPUs (AMD EPYC), summing to 2.7 min.", "r²SCAN single point, 4 runs (spin-polarised): from 15 s (9 atoms, 735 k-points) to 63 s (36 atoms, 108 k-points, light settings) on 16 vCPUs (AMD EPYC), summing to 2.7 min.", "r²SCAN relaxation, 2 runs (9 atoms, spin-polarised): 22 s (396 k-points, 6 steps) and 28 s (735 k-points, 5 steps) on 16 vCPUs (AMD EPYC).", "r²SCAN single point, 5 runs (spin-polarised, light settings): from 2.5 min (18 atoms, 6×6×6 k-mesh) to 5.2 min (18 atoms, 216 k-points) on 16 vCPUs (AMD EPYC), summing to 18 min.", "r²SCAN single point with band energies (9 atoms, 735 k-points, bands at 210 k-points, spin-polarised): 37 s on 16 vCPUs (AMD EPYC).", "r²SCAN single point with density of states (9 atoms, 225 k-points, 1,800-point k-mesh for the density of states, spin-polarised): 17 s on 16 vCPUs (AMD EPYC).", "r²SCAN+SOC single point with density of states (9 atoms, 225 k-points, 1,800-point k-mesh for the density of states): 49 s on 16 vCPUs (AMD EPYC).", "Together these used 6.4 vCPU-hours."]}}